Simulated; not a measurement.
{"formula": "CaIn2SnTe4", "space_group": "P2/m", "property": "lattice thermal conductivity", "of": {"temperature_K": 300}, "method": {"name": "the phonons' Boltzmann equation with three-phonon, four-phonon and isotope scattering but none by electrons, and wave-like tunnelling between branches, on forces from r²SCAN+rVV10", "program": "The DFT code, phono3py 4.13 and FourPhonon 1.3, with our own scripts for the force constants", "known_error": "In our test on six metals, against the lattice's part in published calculations that have the electrons' scattering, three came within 15% and three were about 2 to 4 times too high, and four carbides and nitrides that we checked for their high values were 4 to 9 times too high."}, "notes": ["The crystal is taken as perfectly ordered, and any mixing of its elements on one kind of site, as in a solid solution, would usually lower the conductivity, and greatly if their masses differ widely.", "The conductivity is a mean over directions, for the perfect lattice as it is at 0 K, whether or not that survives to this temperature.", "The force constants were fitted to the forces in 178 randomly displaced supercells, without the long-range forces of Born charges, which need a gap.", "The strongest bonds set the cubic forces' share, which says little of a loosely held atom.", "The carriers' medians are weighted by the heat that each mode carries, and that of the free path needn't be the product of the other two. These medians follow whichever modes still carry the heat, so more scattering can raise them.", "Branches are counted from the lowest at each wavevector.", "The phonons' mesh has 1,377 wavevectors, and a listed mode's share of the heat is that of all its equivalent wavevectors together. The modes nearest Γ also stand for the longer waves that the mesh misses, so their shares, and those of the lowest frequencies, depend on the mesh. The four-phonon rates are sampled at random, so the lifetime and share of a mode that is scattered mostly that way can be far off.", "Tunnelling between branches is in the conductivity, and is left out of the shares of the heat and of the medians.", "An element's sites are numbered in the order in which the structure lists them.", "The heat capacity and the diffusivity too are the vibrations' alone.", "The supercells' electrons are smeared by 0.2 eV, which weakens any anomaly that comes from the Fermi surface.", "Wavevectors q are in the reciprocal axes of the conventional cell.", "The values leave out spin–orbit coupling."], "caution": "Some of these results are doubtful; see the notes after them.", "values": {"conductivity_W_per_m_K": 1.4, "conductivity_by_axis_W_per_m_K": {"a": 1.4, "b": 1.4, "c": 1.4}, "isotopically_pure_conductivity_W_per_m_K": 1.4, "conductivity_in_100_nm_grains_W_per_m_K": 1.3, "conductivity_by_axis_within_one_100_nm_grain_W_per_m_K": {"a": 1.2, "b": 1.2, "c": 1.3}, "frequency_below_which_heat_is_carried_in_100_nm_grains_cm-1": {"50%": 44, "90%": 77}, "percent_of_heat_by_the_lowest_three_branches_in_100_nm_grains": 55, "lattice_thermal_diffusivity_mm2_per_s": 1.1, "isochoric_heat_capacity_MJ_per_m3_K": 1.31, "heat_carriers": {"median_free_path_nm": 6.2, "median_speed_km_per_s": 1.4, "median_lifetime_ps": 3.9, "percent_of_heat_capacity_that_carries_half_the_heat": 6.0}, "frequency_below_which_heat_is_carried_cm-1": {"50%": 42, "90%": 75}, "percent_of_heat_by_frequency_cm-1": {"0 to 10": 3, "10 to 20": 12, "20 to 30": 13, "30 to 40": 18, "40 to 50": 22, "50 to 60": 13, "60 to 70": 7, "70 to 80": 4, "80 to 90": 3, "over 90": 5}, "percent_of_heat_by_branch": {"1": 25, "2": 19, "3": 14, "4": 7, "5": 7, "6": 6, "7 to 24": 21}, "modes_that_carry_the_most_heat": [{"branch": 3, "at": "q = (1/9, 0, 0)", "equivalent_wavevectors": 2, "frequency_cm-1": 16, "speed_km_per_s": 3.1, "lifetime_ps": 27, "percent_of_heat": 1.0}, {"branch": 1, "at": "q = (0, 1/17, 1/9)", "equivalent_wavevectors": 4, "frequency_cm-1": 10, "speed_km_per_s": 1.4, "lifetime_ps": 69, "percent_of_heat": 1.0}, {"branch": 3, "at": "q = (0, 0, 1/9)", "equivalent_wavevectors": 2, "frequency_cm-1": 17, "speed_km_per_s": 3.2, "lifetime_ps": 22, "percent_of_heat": 0.9}, {"branch": 1, "at": "q = (0, 1/17, 0)", "equivalent_wavevectors": 2, "frequency_cm-1": 6, "speed_km_per_s": 1.4, "lifetime_ps": 130, "percent_of_heat": 0.9}, {"branch": 1, "at": "q = (1/9, 1/17, 0)", "equivalent_wavevectors": 4, "frequency_cm-1": 9, "speed_km_per_s": 1.3, "lifetime_ps": 68, "percent_of_heat": 0.8}, {"branch": 1, "at": "q = (1/9, 0, −1/9)", "equivalent_wavevectors": 2, "frequency_cm-1": 8, "speed_km_per_s": 1.3, "lifetime_ps": 97, "percent_of_heat": 0.7}, {"branch": 2, "at": "q = (1/9, 0, −1/9)", "equivalent_wavevectors": 2, "frequency_cm-1": 8, "speed_km_per_s": 1.4, "lifetime_ps": 77, "percent_of_heat": 0.6}, {"branch": 3, "at": "q = (0, 1/17, 0)", "equivalent_wavevectors": 2, "frequency_cm-1": 14, "speed_km_per_s": 3.2, "lifetime_ps": 16, "percent_of_heat": 0.6}], "heat_capacity_weighted_anharmonic_linewidth_percent_of_frequency": 4.1, "that_linewidth_without_four_phonon_scattering_percent": 2.3, "cubic_forces_at_classical_thermal_displacements_percent_of_harmonic": 28, "four_phonon_percent_of_heat_carrying_phonons_scattering": 21, "tunnelling_percent_of_conductivity": 20}, "structure": {"cell": {"a": 7.673, "b": 4.404, "c": 7.761, "beta": 109}, "sites": [["Ca", "1a", 0, 0, 0], ["In", "1f", 0, 0.5, 0.5], ["In", "1g", 0.5, 0, 0.5], ["Sn", "1e", 0.5, 0.5, 0], ["Te", "2m", 0.2475, 0, 0.7469], ["Te", "2n", 0.2491, 0.5, 0.252]], "relaxed_in": "r²SCAN+rVV10", "starting_structure": "a calculated one from the Alexandria database"}, "ground_state": {"method": "r²SCAN+rVV10", "program": "dft", "energy_above_hull_meV_per_atom": 96, "magnetic_order": "none"}, "notes_on_the_results": {"notes": ["In r²SCAN+rVV10 the crystal has no gap, or one of under 0.1 eV. Heat that electrons carry, which is most of a good metal's, is left out, and so is their scattering of phonons. In our test, InAs, InSb and black phosphorus, whose calculated gaps are under 0.1 eV, came within 13% of their measured conductivities. Cu, TiC and θ-TaN came within 15% of the lattice's part in published calculations that have that scattering, but W was 4 times as high. Al was about 2 to 3.5 times as high as published even without it. TiN, HfN, TaC and NbC, which were checked for their high values, were 4 to 9 times as high as published lattice parts.", "The conductivity would be 30% higher without four-phonon scattering, and 2% higher in the relaxation-time approximation.", "Our own correction for the longest sound waves, which phono3py's mesh samples poorly, gives 4% of the conductivity.", "The grains' walls are taken to scatter every phonon. The conductivity in grains includes 0.28 W/(m K) of tunnelling, which was calculated again with the walls' scattering added to the modes' widths. The values by axis within one grain include tunnelling.", "Tunnelling isn't calculated again for the mean values without four-phonon scattering and with one isotope of each element, but is held at 0.28 W/(m K).", "By the fitted force constants, the lowest optical mode at Γ is 35 cm⁻¹, moving the atoms mostly along b, with 42% of its kinetic energy on Te (26% on Te2 and 16% on Te1), 40% on In (23% on In2 and 17% on In1) and 13% on Sn; and the lowest mode of the waves that double the cell, at q = (1/2, 0, 1/2), is 27 cm⁻¹, moving the atoms mostly along b, with 50% of its kinetic energy on Te (50% on Te1), 28% on In (28% on In1) and 22% on Sn. Under 40 cm⁻¹ the fit can be off by tens of cm⁻¹, and can hide a weak instability. A mode can be low because its atoms are heavy, so these shares needn't show which atom is held most loosely.", "At 300 K its phonons are strongly damped. Heat then also shifts their frequencies, which is left out, and can change the value by a third or more.", "A separate calculation of its harmonic spectrum, by frozen waves, found no imaginary mode at its own wavevectors."]}, "run_times": {"this_property": ["Drawing of randomly displaced supercells: 1 s on 4 vCPUs (Intel Xeon).", "r²SCAN+rVV10 single point, 182 runs: from 10 s (24 atoms, 3×3×3 k-mesh) to 45 s (40 atoms, 32 k-points) on 16 vCPUs, summing to 72 min.", "phono3py and FourPhonon, phonon Boltzmann transport with three-phonon scattering and randomly sampled four-phonon processes, after a fit of force constants to given forces (8 atoms, 1,377 three-phonon q-points): 6.0 min on 16 vCPUs (AMD EPYC).", "Together these used 21 vCPU-hours."]}}